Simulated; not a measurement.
{"formula": "YbP", "space_group": "Fm-3m", "property": "the elastic constants, and the bulk, shear and Young's moduli", "method": {"name": "small strains, starting from the crystal as relaxed in BEEF-vdW", "program": "VASP 6.6.1", "run_in": "BEEF-vdW", "as_run": ["VASP strained the relaxed crystal, in BEEF-vdW."], "in_general": "The cell is strained slightly along each independent direction, its atoms are relaxed, and the elastic constants are read from the stresses, in the ground state's own method and magnetic order. The moduli are Hill's means for a dense polycrystal at 0 K. They say how a perfect crystal gives at first, and nothing of when it yields or breaks. Our DFT code, VASP or ABINIT gives the forces and stresses, and our own scripts fit the constants to them. Outside our DFT code they also relax the atoms, and they correct VASP's stress for its cutoff."}, "notes": ["VASP strained the relaxed crystal, in BEEF-vdW."], "values": {"bulk_modulus_in_GPa": 61, "shear_modulus_in_GPa": 36, "Young's_modulus_in_GPa": 91}, "structure": {"cell": {"a": 5.671}, "sites": [["Yb", "4a", 0, 0, 0], ["P", "4b", 0.5, 0.5, 0.5]], "relaxed_in": "BEEF-vdW", "starting_structure": "a calculated one from the Materials Project"}, "notes_on_the_results": {"notes": ["Elastic constants in GPa (atoms relaxed under strains of about 2%): C₁₁ = 153, C₁₂ = 15.8, C₄₄ = 22.9.", "A polycrystal, by Hill's mean: bulk modulus 61.4 GPa, shear modulus 36.2 GPa, Young's modulus 90.7 GPa, Poisson's ratio 0.25."]}, "run_times": {"this_calculation": ["The learned potential PET-OMat, finite-difference Hessian to precondition DFT's relaxation, 2 runs (2 atoms): 1 s each on 4 vCPUs (AMD EPYC).", "VASP, BEEF-vdW relaxation in a fixed cell for the elastic constants, 2 runs (2 atoms, 20×20×20 k-mesh, 1 step): 3.0 to 3.4 min each on 16 vCPUs (AMD EPYC).", "Together these used 1.7 vCPU-hours."]}}